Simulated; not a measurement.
{"formula": "Ac3NpO7", "space_group": "Cmcm", "property": "Mössbauer parameters", "of": {"nucleus": "237Np"}, "method": {"name": "r²SCAN", "program": "dft", "known_error": "In our tests its isomer shifts missed 6 measured ones by 6 mm/s on average, of a range of 92."}, "notes": ["The parameters are for atoms at rest. They are calculated with harder PAW data than usual. Velocities are for the γ ray of 59.54 keV. They are calculated without the U, on the structure and in the magnetic order that r²SCAN+U gave. The coupling is eQVzz, for the ground level's tabulated quadrupole moment Q of +3886 mb (Stone, IAEA, INDC(NDS)-0833, 2021).", "The isomer shift is against NpAl₂, from the density at the nucleus by a straight line that is fitted to the measured shifts of 6 sites. So few sites, of which only one is in a metal, make the known error itself unsure. The one of Np(VI) was missed by 16 mm/s when it was left out of the fit. We haven't compared this nucleus's calculated couplings with measured ones.", "Spin–orbit coupling is left out, which can move the gradients at and beside Np. In our tests it moved some heavy elements' by next to nothing, and Bi's in Bi₂Se₃ by over half.", "The gradients are those of the magnetic state, whose order, uneven filling of the orbitals or slight distortion can give a site a gradient or an asymmetry that the structure's symmetry forbids.", "The remaining notes are on the crystal's structure and ground state.", "The ground state's moments on neptunium are the spins alone, without the orbital moments that spin–orbit coupling brings. The real moments on neptunium, and their order, may be quite different, or they may vanish.", "With spin–orbit coupling a gap in r²SCAN+U is usually too narrow, so it needn't be nearer the real one than the gap without.", "r²SCAN+U can choose the wrong magnetic order, or give one to a crystal that really has none."], "caution": "The crystal's structure or ground state is in some doubt; see the notes after the results.", "structure": {"cell": {"a": 8.075, "b": 11.538, "c": 8.289}, "sites": [["Ac", "4a", 0, 0, 0], ["Ac", "8g", 0.2344, 0.2651, 0.25], ["Np", "4b", 0, 0.5, 0], ["O", "4c", 0, 0.1325, 0.25], ["O", "4c", 0, 0.4254, 0.25], ["O", "4c", 0, 0.8712, 0.25], ["O", "16h", 0.1965, 0.3796, 0.5268]], "relaxed_in": "r²SCAN+U (U = 1 eV on Np)", "starting_structure": "a calculated one from the Alexandria database"}, "values": {"sites": {"Np": {"isomer_shift_mm_per_s": -35, "quadrupole_coupling_mm_per_s": null}}}, "ground_state": {"method": "r²SCAN+U", "program": "dft", "energy_above_hull_meV_per_atom": 0, "magnetic_order": "ferromagnetic", "kind_of_order_is_decided_in_this_method": false}, "notes_on_the_results": {"notes": ["At Np the calculation gives a quadrupole coupling eQVzz of +99.69 mm/s, from Vzz = +51.0 at 62° to its shortest bond (to O) and η = 0.36, with Vzz in 10²¹ V/m².", "No quadrupole coupling is given as a value, since the f shell may be partly filled, and this calculation can't be relied on for which of its orbitals are filled.", "No hyperfine field is given, since at Np it usually comes mostly from the 5f electrons' orbital moment, which needs spin–orbit coupling.", "The remaining notes are on the crystal's structure and ground state.", "The magnetic order is undecided, since the lowest states are too close to rank with confidence.", "The gap depends on the order: in r²SCAN+U and on the same k-points, another state, with opposed spins and no net moment, has a gap that is 0.14 eV wider.", "The electrons with a U may settle in several states, and this is the lowest that a search found in this cell."]}, "run_times": {"this_property": ["r²SCAN single point (22 atoms, 36 k-points, spin-polarised): 2.1 min on 4 vCPUs (Intel Xeon).", "r²SCAN single point (22 atoms, 128 k-points, spin-polarised): 66 s on 16 vCPUs (Intel Xeon).", "r²SCAN single point with electric field gradients (22 atoms, 128 k-points, spin-polarised, 800 eV cutoff): 53 s on 16 vCPUs (AMD EPYC).", "Together these used 40 vCPU-minutes."]}}